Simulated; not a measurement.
{"formula": "Ca3MgO4", "space_group": "Pmmm", "property": "relaxed structure and formation energy", "method": {"name": "r²SCAN", "program": "dft", "known_error": "On oxides and halides in our tests, it missed measured formation enthalpies by 0.07 eV per atom and volumes by 1% on average. Its competing phases and elements may have used any of our builds. Put on one zero, their energies agreed within 0.13 meV per atom in nine of ten, but about one magnetic run in fifty ended in another state."}, "notes": ["A learned potential took the relaxation's first steps, and DFT finished it. No distortion of lower symmetry was looked for, except any that an order of spins or orbitals brings, so the crystal may be unstable against one.", "The hull is built from a list of measured and predicted phases of these elements, in the same method. Most of those were relaxed by a learned potential and then loosely by DFT, which in a few left the potential's cell as it was.", "A label such as Ca1 counts that element's sites, in the structure's order.", "The formation energy is relative to fcc Ca, hcp Mg and O₂ molecules.", "Our list of phases has no other structure of this formula, so none was compared.", "The gap in r²SCAN is typically 20 to 30% too narrow, by our tests."], "values": {"formation_energy_eV_per_atom": -3.072, "energy_above_hull_meV_per_atom": 85, "cohesive_energy_eV_per_atom": 5.49, "band_gap_eV": 4.49, "gap_is_direct": false, "least_direct_gap_eV": 4.58, "density_g_per_cm3": 3.4, "volume_Å3_per_atom": 12.75, "magnetic_order": "none", "dimensions_of_bonding": 3, "is_polar": false, "nearest_neighbours_Å": {"Mg–O": 2.23, "Ca–O": 2.29}, "neighbours": {"Ca1": "6 O (2 at 2.35 and 4 at 2.43 Å) [CaO₆ octahedron, angles 85 to 95°]", "Ca2": "6 O (2 at 2.29, 2 at 2.35 and 2 at 2.37 Å) [CaO₆ octahedron]", "Mg": "6 O (4 at 2.23 and 2 at 2.35 Å) [MgO₆ octahedron, angles 85 to 95°]", "O1": "6 Ca (2 at 2.35 and 4 at 2.37 Å)", "O2": "4 Ca at 2.29 Å and 2 Mg at 2.35 Å", "O3": "2 Mg at 2.23 Å and 4 Ca (2 at 2.35 and 2 at 2.43 Å)"}, "shortest_distances_of_other_pairs_Å": {"Ca–Ca": 3.2, "Ca–Mg": 3.28, "Mg–Mg": 3.28}, "lowest_mixture_of_other_formulas": [{"formula": "CaO", "space_group": "Fm-3m", "share_of_atoms": 0.75, "formation_energy_eV_per_atom": -3.219, "structure_is_from": "the Materials Project"}, {"formula": "MgO", "space_group": "Fm-3m", "share_of_atoms": 0.25, "formation_energy_eV_per_atom": -2.973, "structure_is_from": "the Materials Project"}], "energy_above_that_mixture_meV_per_atom": 85}, "structure": {"cell": {"a": 3.284, "b": 4.7, "c": 6.607}, "sites": [["Ca", "1a", 0, 0, 0], ["Ca", "2t", 0.5, 0.5, 0.2577], ["Mg", "1c", 0, 0, 0.5], ["O", "1e", 0, 0.5, 0], ["O", "1g", 0, 0.5, 0.5], ["O", "2s", 0.5, 0, 0.2707]], "relaxed_in": "r²SCAN", "before_relaxation": {"source": "a calculated one from the Open Quantum Materials Database", "space_group": "Pmmm", "cell": {"a": 3.273, "b": 4.677, "c": 6.574}, "sites": [["Ca", "1a", 0, 0, 0], ["Ca", "2t", 0.5, 0.5, 0.2571], ["Mg", "1c", 0, 0, 0.5], ["O", "1e", 0, 0.5, 0], ["O", "1g", 0, 0.5, 0.5], ["O", "2s", 0.5, 0, 0.2703]]}}, "notes_on_the_results": {"notes": ["Through its 6 O, Ca1 shares edges with 10 Ca and 2 Mg, and corners with 2 Ca (Ca–O–Ca 180°) and 4 Mg. Through its 6 O, Ca2 shares edges with 8 Ca and 4 Mg, and corners with 6 Ca (Ca–O–Ca 176 to 180°). Through its 6 O, Mg shares edges with 10 Ca and 2 Mg, and corners with 4 Ca and 2 Mg (Mg–O–Mg 180°).", "No moments survive from a start with parallel spins.", "The band gap is indirect, from Γ to the zone-boundary point k = (0.5, 0, 0). The least direct gap lies at Γ. Here k is in the reciprocal axes of the conventional cell."]}, "run_times": {"relaxation_and_ground_state": ["The learned potential PET-MAD, first guess at the structure, which DFT may not use (8 atoms): 14 s on 4 vCPUs (AMD EPYC).", "r²SCAN single point, 2 runs (8 atoms): 6 s (96 k-points, spin-polarised) and 11 s (360 k-points) on 4 vCPUs (AMD EPYC).", "r²SCAN relaxation (8 atoms, 96 k-points, 5 steps): 8 s on 4 vCPUs (AMD EPYC).", "r²SCAN single point with band energies, 2 runs (8 atoms, 96 k-points): 6 s (bands at 8 k-points) and 9 s (bands at 126 k-points) on 4 vCPUs (AMD EPYC).", "Together these used 3.6 vCPU-minutes."]}}